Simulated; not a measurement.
{"formula": "La3Mg2TaO9", "space_group": "P2_1/c", "property": "relaxed structure and formation energy", "method": {"name": "r²SCAN", "program": "dft", "known_error": "On oxides and halides in our tests, it missed measured formation enthalpies by 0.07 eV per atom and volumes by 1% on average. Its competing phases and elements may have used any of our builds. Put on one zero, their energies agreed within 0.13 meV per atom in nine of ten, but about one magnetic run in fifty ended in another state."}, "notes": ["A learned potential took the relaxation's first steps, and DFT finished it. No distortion of lower symmetry was looked for, except any that an order of spins or orbitals brings, so the crystal may be unstable against one.", "The values with spin–orbit coupling rest on a further run, with no atom moved. All the others leave it out.", "The hull is built from a list of measured and predicted phases of these elements, in the same method. Most of those were relaxed by a learned potential and then loosely by DFT, which in a few left the potential's cell as it was.", "In our tests the cohesive energies of 22 transition metals missed by 0.4 eV per atom on average, and a compound carries its elements' errors in proportion.", "A label such as La1 counts that element's sites, in the structure's order.", "Our list of phases has no other structure of this formula, so none was compared.", "The relaxed crystal is itself among the listed phases, one from the Materials Project.", "In a wide-gap oxide of Ti, V, Nb, Ta, Mo or W, the gap in r²SCAN is typically 0 to 15% below the measured edge of absorption, by our tests."], "values": {"formation_energy_eV_per_atom": -3.468, "energy_above_hull_meV_per_atom": 0, "cohesive_energy_eV_per_atom": 6.72, "band_gap_eV": 4.19, "gap_is_direct": true, "least_direct_gap_eV": 4.19, "density_g_per_cm3": 6.89, "volume_Å3_per_atom": 12.69, "magnetic_order": "none", "formation_energy_with_spin_orbit_eV_per_atom": -3.468, "band_gap_with_spin_orbit_eV": 4.16, "least_direct_gap_with_spin_orbit_eV": 4.16, "dimensions_of_bonding": 3, "is_polar": false, "nearest_neighbours_Å": {"Ta–O": 1.98, "Mg–O": 2.02, "La–O": 2.3}, "neighbours": {"La1 and La2": "8 O at 2.30 to 2.99 Å [more O from 3.17 Å]", "La3": "9 O at 2.31 to 3.05 Å [1 more O at 3.27 Å]", "Mg1, Mg2 and Mg3": "6 O at 2.02 to 2.14 Å [MgO₆ octahedron]", "Ta": "6 O (3 at 1.98, 1 at 1.99 and 2 at 2.00 Å) [TaO₆ octahedron]", "O1": "2 Mg at 2.06 and 2.10 Å (154° apart) and 3 La (1 at 2.36, 1 at 2.54 and 1 at 2.67 Å)", "O2 and O8": "1 Ta at 1.98 to 2.00 Å, 1 Mg at 2.12 Å and 2 La at 2.44 to 2.61 Å", "O3": "2 Mg at 2.04 and 2.07 Å (154° apart) and 3 La (1 at 2.31, 1 at 2.61 and 1 at 2.66 Å)", "O4 and O7": "1 Ta at 1.99 to 2.00 Å, 1 Mg at 2.09 to 2.12 Å and 3 La (1 at 2.46 to 2.47 and 2 at 2.78 to 2.86 Å)", "O5": "1 Ta at 1.98 Å, 1 Mg at 2.08 Å and 3 La (1 at 2.51, 1 at 2.76 and 1 at 2.99 Å)", "O6": "2 Mg at 2.02 and 2.07 Å (155° apart) and 2 La at 2.30 and 2.45 Å", "O9": "1 Ta at 1.98 Å, 1 Mg at 2.14 Å and 3 La (1 at 2.54, 1 at 2.63 and 1 at 2.99 Å)"}, "shortest_distances_of_other_pairs_Å": {"La–Mg": 3.17, "La–Ta": 3.35, "La–La": 3.72, "Mg–Ta": 3.92, "Mg–Mg": 3.99}, "lowest_mixture_of_other_formulas": [{"formula": "La3TaO7", "space_group": "Cmcm", "share_of_atoms": 0.733, "formation_energy_eV_per_atom": -3.646, "structure_is_from": "the Materials Project"}, {"formula": "MgO", "space_group": "Fm-3m", "share_of_atoms": 0.267, "formation_energy_eV_per_atom": -2.973, "structure_is_from": "the Materials Project"}], "energy_above_that_mixture_meV_per_atom": -1}, "measured": ["Measured on LaMg0.6667Ta0.3333O3 (alloy, perovskite): optical gap 4.6 eV (powder, diffuse reflectance)."], "structure": {"cell": {"a": 7.974, "b": 5.685, "c": 18.591, "beta": 115.35}, "sites": [["La", "4e", 0.0808, 0.0324, 0.8404], ["La", "4e", 0.2338, 0.5467, 0.0034], ["La", "4e", 0.3909, 0.0415, 0.1551], ["Mg", "2a", 0, 0, 0], ["Mg", "2b", 0.5, 0, 0], ["Mg", "4e", 0.1692, 0.5048, 0.1698], ["Ta", "4e", 0.334, 0.5, 0.8325], ["O", "4e", 0.1139, 0.2031, 0.5717], ["O", "4e", 0.1194, 0.0216, 0.3606], ["O", "4e", 0.1359, 0.7048, 0.6002], ["O", "4e", 0.1957, 0.2034, 0.2384], ["O", "4e", 0.2178, 0.7175, 0.2677], ["O", "4e", 0.2288, 0.5309, 0.4757], ["O", "4e", 0.4416, 0.2155, 0.8993], ["O", "4e", 0.4567, 0.0177, 0.6982], ["O", "4e", 0.4763, 0.7008, 0.9261]], "relaxed_in": "r²SCAN", "before_relaxation": {"source": "a calculated one from the Materials Project", "space_group": "P2_1/c", "cell": {"a": 8.028, "b": 5.727, "c": 18.714, "beta": 115.37}, "sites": [["La", "4e", 0.0796, 0.0341, 0.8389], ["La", "4e", 0.2343, 0.5484, 0.0036], ["La", "4e", 0.3921, 0.0401, 0.1561], ["Mg", "2a", 0, 0, 0], ["Mg", "2b", 0.5, 0, 0], ["Mg", "4e", 0.1701, 0.5034, 0.1689], ["Ta", "4e", 0.3346, 0.5014, 0.8332], ["O", "4e", 0.118, 0.2027, 0.571], ["O", "4e", 0.1193, 0.0228, 0.3611], ["O", "4e", 0.1424, 0.7055, 0.6001], ["O", "4e", 0.1947, 0.2016, 0.2383], ["O", "4e", 0.2178, 0.7156, 0.2677], ["O", "4e", 0.2249, 0.5312, 0.4717], ["O", "4e", 0.4453, 0.2162, 0.8992], ["O", "4e", 0.458, 0.0214, 0.6988], ["O", "4e", 0.4769, 0.7008, 0.9266]]}}, "notes_on_the_results": {"notes": ["Through its 8 O, La1 shares faces with 1 Mg and 1 Ta, edges with 4 La, 3 Mg and 1 Ta, and corners with 7 La, 1 Mg and 1 Ta. Through its 8 O, La2 shares faces with 1 La and 2 Mg, edges with 3 La, 2 Mg and 2 Ta, and corners with 6 La and 2 Mg. Through its 9 O, La3 shares faces with 1 La, 3 Mg and 1 Ta, edges with 3 La, 1 Mg and 1 Ta, and corners with 7 La, 1 Mg and 1 Ta. Through its 6 O, Mg1 shares faces with 4 La, edges with 2 La, and corners with 2 La and 6 Mg (Mg–O–Mg 154 to 155°). Through its 6 O, Mg2 shares faces with 4 La, edges with 2 La, and corners with 2 La, 2 Mg (Mg–O–Mg 155°) and 4 Ta. Through its 6 O, Mg3 shares faces with 2 La, edges with 4 La, and corners with 2 La, 2 Mg (Mg–O–Mg 154°) and 4 Ta. Through its 6 O, Ta shares faces with 2 La, edges with 4 La, and corners with 2 La and 6 Mg.", "The formation energy is relative to double hcp La, hcp Mg, bcc Ta and O₂ molecules.", "No moments survive from a start with parallel spins.", "The band gap is direct, at Γ. The conduction bands are as low at a point near k = (0.22, 0, −0.22), to within 0.01 eV. Here k is in the reciprocal axes of the conventional cell."]}, "run_times": {"relaxation_and_ground_state": ["The learned potential PET-MAD, first guess at the structure, which DFT may not use (60 atoms): 14 s on 4 vCPUs (AMD EPYC).", "r²SCAN single point, 2 runs (60 atoms): 12 s (12 k-points, spin-polarised) and 14 s (60 k-points) on 16 vCPUs (AMD EPYC).", "r²SCAN single point (60 atoms, 8 k-points): 38 s on 4 vCPUs (Intel Xeon).", "r²SCAN relaxation (60 atoms, 12 k-points, 6 steps): 16 s on 16 vCPUs (AMD EPYC).", "r²SCAN single point with band energies, 2 runs (60 atoms, 12 k-points): 14 s (bands at 18 k-points) and 65 s (bands at 42 k-points) on 16 vCPUs.", "r²SCAN+SOC single point with band energies (60 atoms, 8 k-points, bands at 12 k-points): 61 s on 16 vCPUs (AMD EPYC).", "Together these used 52 vCPU-minutes."]}}